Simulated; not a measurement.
{"formula": "La3Ge5", "space_group": "Cmcm", "property": "orbital make-up of the electronic states", "method": {"name": "r²SCAN, with Löwdin's projections of the states", "program": "our DFT code", "known_error": "In our tests on 61 crystals, our DFT code and VASP agreed within 0.05 eV on a centre and 1 point on a share nine times in ten, but another choice of orbitals often changes a share by 10 to 60% of itself, and typically moves a centre by 0.1 eV, or by 0.3 for an early metal's d and 0.7 for a metal's p."}, "notes": ["Our DFT code projects the states on free atoms' orbitals, made orthogonal by Löwdin's method, and our own script averages over energy, so counts and shares are approximate.", "A shell's centre is the mean energy of the middle 80% of its filled states, over all its element's atoms, and its marks are the means around their 10% and 90% points. Its count includes its share of the bonds, so a formally empty shell has one too.", "Energies are from the Fermi level, and states are counted down to −12 eV, or −17 for La 5d, Ge 4s and Ge 4p. A shell may have gaps between its marks, so its centre is a mean and needn't be a level. Weight in a distant band can pull a mark far out, and the centre too.", "Densities of states are of both spins, and are converged to about 5%, except beside narrow peaks and in dips. Those at the Fermi level are averaged over about 0.1 eV, so beside a steep edge they take in its tail.", "The rest of the states lies in shells that aren't named, such as most elements' outer s, or in no orbital, as between the atoms. Most metals' empty p shells aren't projected on, so their neighbours' counts and shares take in part of that weight.", "The d shell of La is wide enough to take in part of the neighbours' states, so its weight in the filled states and at the Fermi level can be too high.", "The f shell of La is empty in the free atom, so its count is mixed in from other states, and its weight in the filled states and at the Fermi level depends much on the projection."], "caution": "The crystal's structure or ground state is in some doubt; see the notes after the results.", "structure": {"cell": {"a": 9.792, "b": 7.97, "c": 9.816}, "sites": [["La", "4c", 0, 0.1505, 0.25], ["La", "8e", 0.2938, 0, 0], ["Ge", "4c", 0, 0.5516, 0.25], ["Ge", "8f", 0, 0.1903, 0.5582], ["Ge", "8g", 0.1933, 0.7859, 0.25]], "relaxed_in": "r²SCAN", "starting_structure": "a calculated one from the Open Quantum Materials Database"}, "values": {"filled_shells": {"La 5d": {"electrons_per_atom": 2.2, "centre_eV": -2.73, "lower_mark_eV": -8.1, "upper_mark_eV": -0.5}, "La 4f": {"electrons_per_atom": 0.2, "centre_eV": -1.64, "lower_mark_eV": -5.3, "upper_mark_eV": -0.1}, "Ge 4s": {"electrons_per_atom": 1.4, "centre_eV": -8.59, "lower_mark_eV": -11.7, "upper_mark_eV": -5.2}, "Ge 4p": {"electrons_per_atom": 2.6, "centre_eV": -3.07, "lower_mark_eV": -7.3, "upper_mark_eV": -1.1}}, "states_at_the_fermi_level_per_eV_per_atom": 0.65, "mean_states_per_eV_per_atom_in_ranges_from_the_fermi_level": {"−1.5 to 0 eV": 0.38, "−0.3 to 0 eV": 0.45, "0 to 0.3 eV": 0.65, "0 to 1.5 eV": 0.75}, "shares_at_the_fermi_level_percent": {"La 5d": 39, "Ge 4p": 38, "La 4f": 11, "Ge 4s": 6, "the rest": 5}, "states_at_the_fermi_level_per_eV_per_atom_of_its_element": {"La 5d": 0.68, "La 4f": 0.19, "Ge 4s": 0.065, "Ge 4p": 0.39}}, "ground_state": {"method": "r²SCAN", "program": "our DFT code", "energy_above_hull_meV_per_atom": 50, "magnetic_order": "none"}, "notes_on_the_results": {"notes": ["Within 1.5 eV of the Fermi level the density of states, per eV and atom and averaged over about 0.1 eV, is highest (1.16) at the upper end of that range. Within 1.5 eV of the Fermi level it is lowest (0.23) at −0.35 eV.", "The remaining notes are on the crystal's structure and ground state.", "The crystal lies 50 meV per atom above another structure of this formula, one from the Materials Project in space group Fdd2."]}, "run_times": {"this_property": ["Our DFT code, r²SCAN single point with density of states (16 atoms, 144 k-points, 847-point k-mesh for the density of states): 1.8 min on 16 vCPUs (Intel Xeon)."]}}